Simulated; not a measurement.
{"title": "Alkene elimination, on α-cristobalite SiO₂(101) with 4.9 single silanols per nm²: first Si(OEt)₄ binds at O–H and loses OEt as EtOH; and in this step the grafted group's OEt loses an alkene", "sort": "alkene elimination", "process": "Steps of this sort occur in a precursor's thermal decomposition, as in chemical vapour deposition. These molecules and this surface are one of many combinations that were calculated for comparison, and need not be a working process.", "equation": "O–Si(OEt)₃* → O–Si(OH)(OEt)₂* + CH₂=CH₂", "notation": "A star marks what is bound to the surface. The atoms before a grafted atom count the surface's hydrogens that its ligands have taken, and it may be bonded to more. OEt is ethoxo.", "surface": "α-cristobalite SiO₂(101) with 4.9 single silanols per nm², carrying the product of O–H* + Si(OEt)₄ → O–Si(OEt)₃* + EtOH. Its Si atom is bonded to one O of the face's own", "molecules": ["Si(OEt)₄, tetraethoxysilane (TEOS)"], "series": [{"series": "on α-cristobalite SiO₂(101) with 4.9 single silanols per nm²: first M(OEt)₄ binds at O–H and loses OEt as EtOH; and in this step the grafted group's OEt loses an alkene", "what_changes": "the central atom M", "here": "Si"}, {"series": "on α-cristobalite SiO₂(101) with 4.9 single silanols per nm²: first a precursor of Si binds at O–H and loses OEt as EtOH; and in this step the grafted group's OEt loses an alkene", "what_changes": "the rest of the precursor", "here": "Si(OEt)₄"}], "method": {"slab": "The slab was cut from the bulk crystal, with two sheets of tetrahedra. Its lowest layers are held at the bulk's places, and their cut bonds are capped with H. Its top was annealed with the learned potential PET-MAD-S 1.6, and r²SCAN+rVV10 then chose among several forms. The cell has r²SCAN+rVV10's own lattice constants. For this record DFT relaxed all but the 40 held atoms of the slab's 136 (Si₃₃C₆H₃₀O₆₇), in a periodic cell of 12.86 by 12.86 Å at 99° (1.63 nm²) that is 25 Å high.", "dft": "Plane-wave PAW DFT in our DFT code, with a cutoff of 540 eV (around which the plane waves fade out), the Γ point alone, Gaussian smearing of 0.01 eV and a dipole correction. Each gas is one molecule in a box, at the same cutoff. Structures were converged on r²SCAN+rVV10's own forces, to 0.03 eV/Å unless a doubt says otherwise, by our optimiser, in which a learned potential only chooses the next point. Each energy is then a single point with a search for lower electronic states, magnetic ones included. The values in HSE06-D3(BJ), rev-vdW-DF2, RPBE and ωB97M-V are such single points on r²SCAN+rVV10's structures, and not those methods' own minima or saddles. RPBE has no dispersion term, so can put a state that dispersion binds, as it does a large adsorbed molecule, far too high.", "search": "Paths were searched with the potential PET-MAD (PET-MAD-S 1.6, learned from r²SCAN without spin), with D3(BJ) added. From 6 choices of reacting atoms it relaxed 222 poses with the bonds half made, tried to climb from 32 of them to saddles, and drove the bonds from 20 other starts, and found 52 paths, repeats included. The choices were of these sorts: through a ring of four atoms; with the hydrogen passed on by an OH bonded to one Si. A second learned potential made 174 further searches for saddles. 10 of the lowest paths were then tried in DFT. The record gives one that runs downhill from the gas if there is one, and otherwise the lowest, preferring those without side reactions. Each saddle has a negative curvature in DFT, and was followed down on both sides. A lower path, or another reaction altogether, may exist.", "clusters": "A value “on a cluster” is the slab's in ωB97M-V, plus the named method's less ωB97M-V's on C2H12O2Si2, which is cut from each structure around the reacting atoms, with H on its 6 cut bonds. A gas is its own cluster. Those runs are our DFT code's, all-electron and scalar-relativistic, with the functionals in x2c-TZVPPall with added diffuse functions, and with no counterpoise correction. CCSD(T) is on restricted Hartree–Fock orbitals, with a frozen core and frozen natural orbitals, in x2c-TZVPPall, and MP2 adds the step to x2c-QZVPPall with diffuse functions, without extrapolating. Whatever the cluster leaves out, such as most of a molecule's binding by dispersion, stays the hybrid's. As a test of the cut, the change from r²SCAN+rVV10 to ωB97M-V in the barrier differs by 0.07 eV between cluster and slab, or 3% of that value.", "zero_point_terms": "They are harmonic, from the vibrations of 12 atoms at and around the reacting bonds, with all the others held. Each is for r²SCAN+rVV10's own states, and needn't suit a method whose value is between others.", "warnings": "The optimiser's points go through the program's interface for dynamics, which can warn of a trajectory's energy whenever the search jumps to an unrelated structure. A real change of electronic state at a given structure shows against its single point, and is then listed as a doubt."}, "known_errors": ["This sort of step hasn't been checked against measurements. Where 17 of our saddles' energies from the gas were set against experiments, mostly for small molecules on silicon and metals, r²SCAN+rVV10 was off by 0.38 eV on average (70% of their mean size), and too low in 16. On the same structures the error was 0.30 eV (55%) in rev-vdW-DF2, 0.28 eV (51%) in RPBE.", "In 97 random steps of this kind, searched with one potential, a second search with twice the tries found a path more than 0.1 eV lower, or one with no barrier, in 16, where barriers averaged 0.9 eV. Three slower ones hadn't ended, and neither search can find a mechanism that wasn't among its routes.", "On our structures, mostly of non-metals, VASP's single points repeated 133 of r²SCAN+rVV10's barriers to 0.008 eV on average (1% of their mean size), and 159 reaction energies to 0.012 eV (1%). A finer k-mesh moved such values by under 0.01 eV on average (under 1%), and by 0.17 eV at most.", "Energies are electronic ones, extrapolated to no smearing, with no zero-point, thermal or entropy terms and no spin–orbit coupling. They hold for this slab and coverage, and the slab's size wasn't varied for this case."], "reacting_bonds": {"site_and_mechanism": "with the hydrogen passed on by an OH bonded to one Si", "bonds_to_form": ["O105–H124", "O123–H109"], "bonds_to_break": ["O123–C122", "C121–H124", "O105–H109"]}, "outcome": "One saddle was found on the path.", "values": [{"quantity": "barrier", "definition": "The energy of the saddle less that of the surface before the step.", "eV": {"r²SCAN+rVV10": 2.09, "CCSD(T) on a cluster": 2.47, "HSE06-D3(BJ)": 2.28, "rev-vdW-DF2": 1.96, "RPBE": 2.02, "ωB97M-V": 2.42}, "agreement": "The slab's 4 methods with dispersion span 0.46 eV, or 22% of r²SCAN+rVV10's value.", "zero_point_term_to_add_eV": {"r²SCAN+rVV10": -0.2}}, {"quantity": "reverse barrier", "definition": "The energy of the saddle less that of the path's end.", "eV": {"r²SCAN+rVV10": 1.4, "CCSD(T) on a cluster": 1.87, "HSE06-D3(BJ)": 1.61, "rev-vdW-DF2": 1.31, "RPBE": 1.61, "ωB97M-V": 1.78}, "agreement": "The slab's 4 methods with dispersion span 0.47 eV, or 34% of r²SCAN+rVV10's value.", "zero_point_term_to_add_eV": {"r²SCAN+rVV10": -0.1}}, {"quantity": "reaction energy", "definition": "The energy of the products apart less that of the surface before the step. It's negative where the step releases energy. The surface after was relaxed from this path's end, and may not be in its lowest form.", "eV": {"r²SCAN+rVV10": 1.02, "CCSD(T) on a cluster": 0.92, "HSE06-D3(BJ)": 1.05, "rev-vdW-DF2": 0.97, "RPBE": 0.33, "ωB97M-V": 0.98}, "agreement": "The slab's 4 methods with dispersion agree on the sign, and span 0.08 eV, or 8% of r²SCAN+rVV10's value. RPBE, without dispersion, has the same sign as r²SCAN+rVV10.", "zero_point_term_to_add_eV": {"r²SCAN+rVV10": -0.15}}, {"quantity": "reaction energy to the lowest product found", "definition": "The same equation's energy, to the lowest product of a separate search over sites and conformers, which a learned potential proposed and DFT relaxed. No path to that product was calculated. This case's series take this value. Its route or site, before it relaxed: with the hydrogen passed on by an OH bonded to one Si. In it O104 is bonded to H134 and Si81; H108 is bonded to O131; O131 is bonded to H108 and Si112; H134 is bonded to O104.", "eV": {"r²SCAN+rVV10": 0.88, "HSE06-D3(BJ)": 0.92, "rev-vdW-DF2": 0.82, "RPBE": 0.33, "ωB97M-V": 0.83}, "agreement": "The slab's 4 methods with dispersion agree on the sign, and span 0.10 eV, or 11% of r²SCAN+rVV10's value. RPBE, without dispersion, has the same sign as r²SCAN+rVV10."}, {"quantity": "reaction energy before anything leaves", "definition": "The energy of the path's end less that of the surface before the step.", "eV": {"r²SCAN+rVV10": 0.7, "CCSD(T) on a cluster": 0.6, "HSE06-D3(BJ)": 0.68, "rev-vdW-DF2": 0.65, "RPBE": 0.41, "ωB97M-V": 0.65}, "agreement": "The slab's 4 methods with dispersion agree on the sign, and span 0.05 eV, or 7% of r²SCAN+rVV10's value. RPBE, without dispersion, has the same sign as r²SCAN+rVV10.", "zero_point_term_to_add_eV": {"r²SCAN+rVV10": -0.11}}, {"quantity": "desorption energy of what leaves", "definition": "The energy of the products apart less that of the path's end. It includes the surface's relaxation afterwards, and no barrier to it was searched for.", "eV": {"r²SCAN+rVV10": 0.33, "CCSD(T) on a cluster": 0.33, "HSE06-D3(BJ)": 0.38, "rev-vdW-DF2": 0.31, "RPBE": -0.08, "ωB97M-V": 0.33}, "agreement": "The slab's 4 methods with dispersion agree on the sign, and span 0.07 eV, or 21% of r²SCAN+rVV10's value. RPBE, without dispersion, has the opposite sign to r²SCAN+rVV10.", "zero_point_term_to_add_eV": {"r²SCAN+rVV10": -0.04}}], "rate_constants": {"about": "log₁₀ of rates in s⁻¹ over one saddle at one site, by harmonic transition-state theory. Each takes its method's energies, and r²SCAN+rVV10's quantum vibrations of the atoms that the zero-point terms cover, with those under 50 cm⁻¹ raised to that. The spread is that of the methods with dispersion. It isn't the whole error, since tunnelling, other paths, anharmonic motion and the other atoms' entropy are left out. None is given where a barrier is too low for the theory, or from a molecule that the method binds by under 3kT. They haven't been checked against measurements, and aren't rates of growth or etching.", "tables": [{"of": "From the surface before the step over the saddle.", "rates": [{"celsius": 100, "log10_per_second": {"r²SCAN+rVV10": -13.0, "CCSD(T) on a cluster": -18.1, "HSE06-D3(BJ)": -15.6, "rev-vdW-DF2": -11.2, "RPBE": -12.1, "ωB97M-V": -17.5}, "spread_in_decades": 6.9}, {"celsius": 200, "log10_per_second": {"r²SCAN+rVV10": -7.6, "CCSD(T) on a cluster": -11.6, "HSE06-D3(BJ)": -9.6, "rev-vdW-DF2": -6.1, "RPBE": -6.8, "ωB97M-V": -11.1}, "spread_in_decades": 5.5}, {"celsius": 300, "log10_per_second": {"r²SCAN+rVV10": -4.0, "CCSD(T) on a cluster": -7.3, "HSE06-D3(BJ)": -5.7, "rev-vdW-DF2": -2.8, "RPBE": -3.4, "ωB97M-V": -6.9}, "spread_in_decades": 4.5}, {"celsius": 400, "log10_per_second": {"r²SCAN+rVV10": -1.5, "CCSD(T) on a cluster": -4.3, "HSE06-D3(BJ)": -2.9, "rev-vdW-DF2": -0.5, "RPBE": -1.0, "ωB97M-V": -4.0}, "spread_in_decades": 3.8}]}, {"of": "Backwards from the path's end over the saddle. The molecule can desorb instead, so this doesn't rank gases by how readily they react.", "rates": [{"celsius": 100, "log10_per_second": {"r²SCAN+rVV10": -6.0, "CCSD(T) on a cluster": -12.5, "HSE06-D3(BJ)": -8.9, "rev-vdW-DF2": -4.8, "RPBE": null, "ωB97M-V": -11.2}, "spread_in_decades": 7.7}, {"celsius": 200, "log10_per_second": {"r²SCAN+rVV10": -2.4, "CCSD(T) on a cluster": -7.5, "HSE06-D3(BJ)": -4.7, "rev-vdW-DF2": -1.5, "RPBE": null, "ωB97M-V": -6.5}, "spread_in_decades": 6.0}, {"celsius": 300, "log10_per_second": {"r²SCAN+rVV10": -0.1, "CCSD(T) on a cluster": -4.3, "HSE06-D3(BJ)": -1.9, "rev-vdW-DF2": 0.7, "RPBE": null, "ωB97M-V": -3.4}, "spread_in_decades": 5.0}, {"celsius": 400, "log10_per_second": {"r²SCAN+rVV10": 1.6, "CCSD(T) on a cluster": -2.0, "HSE06-D3(BJ)": 0.0, "rev-vdW-DF2": 2.2, "RPBE": null, "ωB97M-V": -1.3}, "spread_in_decades": 4.2}]}]}, "states": {"about": "All of these are r²SCAN+rVV10's, unless a key names another method. An atom's number is its place in the cell, and a bonded neighbour is any atom within about 1.3 times the sum of the covalent radii, which at a saddle can be a mere contact. Energies count from the surface before the step, with any arriving gas far away. An imaginary wavenumber is from DFT's curvature along a direction that the optimiser's model gave, so its size is a lower limit. Stiff vibrations are the harmonic ones above 1300 cm⁻¹, of the atoms around the reacting bonds alone. A slab's gap and edges are those of the whole thin slab at its k-points, surface states and underside included, so they aren't the material's own. Where a molecule has no bound empty level, its LUMO is a state of its box. The dipole is the whole cell's, and is positive where its positive end is on top.", "in_order": [{"state": "the surface before the step", "is": "a minimum", "energy_eV": 0.0, "lengths_Å": {"O105–H124": 3.57, "O123–H109": 1.7, "O123–C122": 1.45, "C121–H124": 1.09, "O105–H109": 0.98}, "bonded_neighbours_Å": {"O105": "H109 0.98, Si82 1.62", "H109": "O105 0.98", "C121": "H124 1.09, H125 1.09, H126 1.09, C122 1.51", "C122": "H127 1.09, H128 1.09, O123 1.45, C121 1.51", "O123": "C122 1.45, Si112 1.63", "H124": "C121 1.09"}, "bader_charges_e": {"O105": -1.5, "H109": 0.66, "C121": 0.04, "C122": 0.52, "O123": -1.42, "H124": 0.02}, "gap_eV": {"r²SCAN+rVV10": 6.05, "HSE06-D3(BJ)": 7.08}, "band_edges_from_the_vacuum_eV": {"r²SCAN+rVV10": {"highest_filled": -7.14, "lowest_empty": -1.09}, "HSE06-D3(BJ)": {"highest_filled": -7.99, "lowest_empty": -0.9}}, "dipole_e_Å": 0.33}, {"state": "the path's start", "is": "a minimum", "energy_eV": 0.0, "lengths_Å": {"O105–H124": 2.79, "O123–H109": 1.7, "O123–C122": 1.45, "C121–H124": 1.09, "O105–H109": 0.98}}, {"state": "the saddle", "is": "a saddle", "energy_eV": 2.09, "lengths_Å": {"O105–H124": 1.43, "O123–H109": 1.04, "O123–C122": 2.08, "C121–H124": 1.24, "O105–H109": 1.43}, "angles_deg": {"C121–H124–O105": 170, "H109–O105–H124": 77, "C122–O123–H109": 98, "O105–H109–O123": 164}, "imaginary_wavenumber_per_cm": 646, "bonded_neighbours_Å": {"O105": "Si82 1.60", "H109": "O123 1.04", "C121": "H125 1.09, H126 1.09, H124 1.24, C122 1.40", "C122": "H128 1.08, H127 1.08, C121 1.40", "O123": "H109 1.04, Si112 1.63", "H124": "C121 1.24"}, "bader_charges_e": {"O105": -1.49, "H109": 0.67, "C121": -0.12, "C122": 0.09, "O123": -1.43, "H124": 0.37}, "gap_eV": {"r²SCAN+rVV10": 4.08, "HSE06-D3(BJ)": 5.06}, "dipole_e_Å": 0.43}, {"state": "the path's end", "is": "a minimum", "energy_eV": 0.7, "lengths_Å": {"O105–H124": 0.98, "O123–H109": 0.98, "O123–C122": 3.89, "C121–H124": 2.32, "O105–H109": 1.74}, "bonded_neighbours_Å": {"O105": "H124 0.98, Si82 1.63", "H109": "O123 0.98", "C121": "H125 1.08, H126 1.08, C122 1.33", "C122": "H127 1.08, H128 1.08, C121 1.33", "O123": "H109 0.98, Si112 1.62", "H124": "O105 0.98"}, "bader_charges_e": {"O105": -1.46, "H109": 0.65, "C121": -0.05, "C122": -0.07, "O123": -1.49, "H124": 0.61}, "gap_eV": {"r²SCAN+rVV10": 5.85, "HSE06-D3(BJ)": 6.83}, "dipole_e_Å": 0.16}, {"state": "the surface after the step", "is": "a minimum", "lengths_Å": {"O105–H124": 0.97, "O123–H109": 0.98, "O105–H109": 1.76}, "stiff_vibrations_per_cm": [3465, 3757], "bonded_neighbours_Å": {"O105": "H124 0.97, Si82 1.64", "H109": "O123 0.98", "O123": "H109 0.98, Si112 1.63", "H124": "O105 0.97"}, "bader_charges_e": {"O105": -1.44, "H109": 0.64, "O123": -1.48, "H124": 0.61}, "gap_eV": {"r²SCAN+rVV10": 6.08, "HSE06-D3(BJ)": 7.1}, "band_edges_from_the_vacuum_eV": {"r²SCAN+rVV10": {"highest_filled": -7.2, "lowest_empty": -1.12}, "HSE06-D3(BJ)": {"highest_filled": -8.05, "lowest_empty": -0.95}}, "dipole_e_Å": 0.3}, {"state": "the leaving gas", "is": "a molecule of C₂H₄", "stiff_vibrations_per_cm": [1383, 1473, 1686, 3124, 3139, 3196, 3226], "bonded_neighbours_Å": {"C121": "H126 1.08, H125 1.08, C122 1.32", "C122": "H128 1.08, H127 1.08, C121 1.32"}, "bader_charges_e": {"C121": -0.03, "C122": -0.03}, "homo_lumo_gap_eV": {"r²SCAN+rVV10": 6.24, "HSE06-D3(BJ)": 7.1}}]}, "structures": {"about": "Positions in Å of the reacting groups and the atoms that hold them, with the vacuum along +z. The slab is periodic in its plane, so two bonded atoms may be printed a cell apart. The minima and saddles are r²SCAN+rVV10's.", "the path's start": "Si82 3.37 2.75 12.78; O105 2.94 2.13 14.21; H109 3.48 1.43 14.65; Si112 3.73 -1.36 15.30; C121 5.82 1.90 16.07; C122 5.17 0.62 16.52; O123 4.25 0.18 15.50; H124 5.08 2.69 15.91; H125 6.52 2.24 16.84; H126 6.38 1.75 15.15; H127 5.92 -0.16 16.68; H128 4.60 0.76 17.45", "the saddle": "Si82 3.39 2.74 12.83; O105 3.20 2.15 14.30; H109 3.38 0.94 15.03; Si112 3.54 -1.36 15.38; C121 5.38 2.47 15.80; C122 5.39 1.20 16.40; O123 3.69 0.22 15.71; H124 4.36 2.43 15.10; H125 5.16 3.31 16.46; H126 6.14 2.65 15.05; H127 6.01 0.41 15.99; H128 5.01 1.05 17.40", "the path's end": "Si82 3.45 2.78 12.78; O105 3.35 2.19 14.30; H109 2.71 0.83 15.18; Si112 3.26 -1.32 15.42; C121 6.38 2.77 15.38; C122 5.77 2.06 16.34; O123 2.49 0.07 15.74; H124 4.17 2.32 14.82; H125 6.37 3.85 15.38; H126 6.91 2.28 14.57; H127 5.79 0.98 16.34; H128 5.25 2.55 17.15"}, "run_times": ["search for the lowest product with the learned potential PET-MAD and D3(BJ), 2 runs (136 to 145 atoms): 712 to 947 s each on 16 vCPUs (AMD EPYC).", "first guesses at the step's saddles with the learned potential PET-MAD and D3(BJ), 2 runs (136 to 145 atoms): 691 to 805 s each on 16 vCPUs (AMD EPYC).", "relaxations with a learned potential, and not DFT, 2 runs (130 to 136 atoms): 15 to 67 s each on one shared H100.", "checks of the proposed structures with the learned potential PET-MAD and D3(BJ), 3 runs (136 to 145 atoms): 48 to 206 s each on 8 vCPUs (AMD EPYC, Intel Xeon).", "r²SCAN+rVV10 relaxation in our DFT code, with the learned potential PET-MAD choosing the steps, 11 runs (112 to 136 atoms): 32 to 145 s each on 16 vCPUs (AMD EPYC, Intel Xeon).", "r²SCAN+rVV10 single point in our DFT code, with a search for lower electronic states, 14 runs (112 to 136 atoms): 43 to 195 s each on 16 vCPUs (AMD EPYC, Intel Xeon).", "r²SCAN+rVV10 relaxation of a molecule in our DFT code, with the learned potential PET-MAD choosing the steps (33 atoms): 28 s on 16 vCPUs (AMD EPYC).", "r²SCAN+rVV10 single point of a molecule in our DFT code, with a search for lower electronic states (33 atoms): 28 s on 16 vCPUs (AMD EPYC).", "search for the step's paths with the learned potential PET-MAD and D3(BJ) (136 atoms): 4,153 s on 16 vCPUs (AMD EPYC).", "searches for saddles and their ends with a learned potential, and not DFT, 3 runs (136 atoms): 52 to 157 s each on one shared H100.", "turning groups about their bonds, with no energies: 2 s on 4 vCPUs (Intel Xeon).", "r²SCAN+rVV10 search for saddles and their ends in our DFT code, with the learned potential PET-MAD choosing the steps (136 atoms): 1,937 s on 16 vCPUs (AMD EPYC).", "r²SCAN+rVV10 relaxation of a molecule in our DFT code, with the learned potential PET-MAD choosing the steps (6 atoms): 64 s on 8 vCPUs (Intel Xeon).", "r²SCAN+rVV10 single point of a molecule in our DFT code, with a search for lower electronic states (6 atoms): 83 s on 8 vCPUs (Intel Xeon).", "rev-vdW-DF2 single point in our DFT code, with a search for lower electronic states, 2 runs (130 to 136 atoms): 40 to 63 s each on 16 vCPUs (AMD EPYC).", "RPBE single point in our DFT code, with a search for lower electronic states, 2 runs (130 to 136 atoms): 30 s each on 16 vCPUs (AMD EPYC).", "HSE06-D3(BJ) single point in our DFT code, with a search for lower electronic states, 2 runs (130 to 136 atoms): 13 to 14 s each on one H100.", "ωB97M-V single point in our DFT code, with a search for lower electronic states, 2 runs (130 to 136 atoms): 29 to 33 s each on one H100.", "rev-vdW-DF2 single point of a molecule in our DFT code, with a search for lower electronic states (6 atoms): 37 s on 8 vCPUs (Intel Xeon).", "RPBE single point of a molecule in our DFT code, with a search for lower electronic states (6 atoms): 21 s on 8 vCPUs (Intel Xeon).", "HSE06-D3(BJ) single point of a molecule in our DFT code, with a search for lower electronic states (6 atoms): 43 s on 8 vCPUs (Intel Xeon).", "ωB97M-V single point of a molecule in our DFT code, with a search for lower electronic states (6 atoms): 122 s on 8 vCPUs (Intel Xeon).", "rev-vdW-DF2 single points on 3 structures in our DFT code, with a search for lower electronic states (136 atoms): 129 s on 16 vCPUs (AMD EPYC).", "RPBE single points on 3 structures in our DFT code, with a search for lower electronic states (136 atoms): 137 s on 16 vCPUs (AMD EPYC).", "HSE06-D3(BJ) single points on 3 structures in our DFT code, with a search for lower electronic states (136 atoms): 44 s on one H100.", "ωB97M-V single points on 3 structures in our DFT code, with a search for lower electronic states (136 atoms): 85 s on one H100.", "r²SCAN+rVV10 force constants by finite differences in our DFT code, 4 runs (130 to 136 atoms): 436 to 3,190 s each on 16 vCPUs (AMD EPYC, Intel Xeon).", "r²SCAN+rVV10 force constants by finite differences in our DFT code (6 atoms): 276 s on 8 vCPUs (Intel Xeon).", "single points of a molecule or a capped cluster in HSE06-D3(BJ), ωB97M-V, r²SCAN+rVV10, in a triple-zeta basis, in our DFT code, 5 runs (6 to 18 atoms): 6 to 18 s each on 8 vCPUs (AMD EPYC, Intel Xeon).", "CCSD(T) of a molecule or a capped cluster in a triple-zeta basis, with MP2 in a quadruple-zeta one, in our DFT code, 3 runs (18 atoms): 38 to 75 s each on 16 vCPUs (AMD EPYC, Intel Xeon).", "CCSD(T) of a molecule or a capped cluster in a triple-zeta basis, with MP2 in a quadruple-zeta one, in our DFT code, 2 runs (6 to 12 atoms): 10 to 53 s each on 8 vCPUs (AMD EPYC)."]}